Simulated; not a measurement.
{"formula": "TlTaOCl4", "space_group": "C2", "property": "band gap", "method": {"name": "HSE06, without phonons or spin–orbit coupling, but for the values that name the coupling", "program": "dft", "known_error": "In our tests on 25 oxides of early transition metals to which it gave 2 to 4 eV, HSE06 missed the measured gap, mostly an edge of absorption, by 0.4 eV on average, and was usually too wide."}, "notes": ["The change that spin–orbit coupling makes to the gap is from HSE06 made self-consistent with it.", "In our tests on five halides of Tl or Pb, HSE06's gap with the coupling was 0.4 to 1.0 eV narrower than the measured one.", "Coordinates of k are in the reciprocal axes of the conventional cell."], "values": {"band_gap_eV": 3.04, "gap_type": "indirect", "valence_top_at": "zone-boundary point k = (0, 0, 0.5)", "conduction_bottom_at": "zone-boundary point k = (0.5, 0.5, 0)", "least_direct_gap_eV": 3.52, "least_direct_gap_at": "zone-boundary point k = (0, 0, 0.5)", "band_gap_with_spin_orbit_eV": 2.99, "least_direct_gap_with_spin_orbit_eV": 3.41}, "structure": {"cell": {"a": 12.153, "b": 3.886, "c": 7.4, "beta": 108.68}, "sites": [["Tl", "2a", 0, 0, 0], ["Ta", "2b", 0, 0.471, 0.5], ["O", "2b", 0, -0.0008, 0.5], ["Cl", "4c", 0.1419, 0.5071, 0.3412], ["Cl", "4c", 0.1489, 0.5068, 0.8034]], "relaxed_in": "r²SCAN+rVV10", "starting_structure": "a calculated one from the Open Quantum Materials Database"}, "ground_state": {"method": "r²SCAN+rVV10", "program": "dft", "energy_above_hull_meV_per_atom": 0, "band_gap_eV": 2.42, "band_gap_with_spin_orbit_eV": 2.37, "magnetic_order": "none"}, "run_times": {"this_property": ["HSE06 single point with band energies, 2 runs (7 atoms): 6 s (30 k-points, bands at 1 k-point) and 19 s (60 k-points, bands at 5 k-points) on 16 vCPUs.", "HSE06+SOC single point with band energies (7 atoms, 30 k-points, bands at 1 k-point): 61 s on 16 vCPUs (Intel Xeon).", "Together these used 23 vCPU-minutes."]}}